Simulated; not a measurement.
{"formula": "Al7C3N3", "space_group": "P6_3mc", "property": "core-level shift in X-ray photoemission", "of": {"line": "Al 2p", "reference": "aluminium, in space group 225"}, "method": {"name": "r²SCAN without spin–orbit coupling, with a core electron lifted to the Fermi level on one atom in a supercell of 234 atoms, and the valence electrons relaxed (ΔSCF). Our own script subtracts the reference crystal's result", "program": "VASP 6.6.1", "known_error": "In our tests on 43 lines of metals it missed the measured shifts by 0.3 eV on average, and Pd's and Pt's in intermetallics were about 0.6 too high."}, "notes": ["The sites of Al are numbered as the structure lists them, and a value without a site is the mean over its atoms.", "A positive shift is a higher binding energy than the reference's. The initial-state part is from the level's depth in the ground state, and the screening part is positive where the hole is screened less well than in the reference. Satellites, vibrations and surfaces are left out.", "The level's depth is from the crystal's own cell, and the screening part from two runs of the supercell with the same settings, with the hole and without. There the hole's atom is a species of its own, and the others may have softer PAW files.", "The reference was calculated at its measured structure."], "structure": {"cell": {"a": 3.232, "c": 31.858}, "sites": [["Al", "2a", 0, 0, 0], ["Al", "2a", 0, 0, 0.1302], ["Al", "2a", 0, 0, 0.2807], ["Al", "2b", "1/3", "2/3", 0.0726], ["Al", "2b", "1/3", "2/3", 0.2019], ["Al", "2b", "1/3", "2/3", 0.3589], ["Al", "2b", "1/3", "2/3", 0.9206], ["C", "2a", 0, 0, 0.0601], ["C", "2a", 0, 0, 0.3888], ["C", "2b", "1/3", "2/3", 0.1409], ["N", "2a", 0, 0, 0.2231], ["N", "2b", "1/3", "2/3", 0.3012], ["N", "2b", "1/3", "2/3", 0.9773]], "relaxed_in": "r²SCAN", "starting_structure": "a measured one from the Crystallography Open Database"}, "values": {"binding_energy_from_the_fermi_level_eV": 73.34, "binding_energy_shift_eV": 0.64, "initial_state_part_eV": -0.46, "screening_part_eV": 1.1, "binding_energy_from_the_fermi_level_by_site_eV": {"Al1": 73.62, "Al2": 71.1, "Al3": 74.6, "Al4": 71.1, "Al5": 73.33, "Al6": 74.87, "Al7": 74.75}, "binding_energy_shift_by_site_eV": {"Al1": 0.92, "Al2": -1.6, "Al3": 1.9, "Al4": -1.6, "Al5": 0.63, "Al6": 2.17, "Al7": 2.05}, "initial_state_part_by_site_eV": {"Al1": -0.31, "Al2": -2.57, "Al3": 0.42, "Al4": -2.55, "Al5": -0.72, "Al6": 1.32, "Al7": 1.18}, "screening_part_by_site_eV": {"Al1": 1.23, "Al2": 0.97, "Al3": 1.48, "Al4": 0.95, "Al5": 1.35, "Al6": 0.85, "Al7": 0.87}, "counted_from": "the Fermi level", "reference_counted_from": "the Fermi level"}, "ground_state": {"method": "r²SCAN", "program": "our DFT code", "energy_above_hull_meV_per_atom": 110, "magnetic_order": "none"}, "run_times": {"this_property": ["VASP, r²SCAN ground state with its core levels, 2 runs: 12 s (1 atom, 23×23×23 k-mesh) and 4.6 min (26 atoms, 450 k-points) on 16 vCPUs (AMD EPYC).", "VASP, r²SCAN ΔSCF core-level binding energy from a ground state and a core-hole run, 8 runs: from 77 s (27 atoms, 4×4×4 k-mesh) to 2.6 h (234 atoms, 16 k-points) on 16 vCPUs, summing to 10 h.", "Together these used 169 vCPU-hours.", "Its runs, timed or not, include those on its reference."]}}